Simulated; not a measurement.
{"formula": "KAlP2O7", "space_group": "P2_1/c", "property": "relaxed structure and formation energy", "method": {"name": "r²SCAN", "program": "dft", "known_error": "On oxides and halides in our tests, it missed measured formation enthalpies by 0.07 eV per atom and volumes by 1% on average. Its competing phases and elements may have used any of our builds. Put on one zero, their energies agreed within 0.13 meV per atom in nine of ten, but about one magnetic run in fifty ended in another state."}, "notes": ["A learned potential took the relaxation's first steps, and DFT finished it. No distortion of lower symmetry was looked for, except any that an order of spins or orbitals brings, so the crystal may be unstable against one.", "The hull is built from a list of measured and predicted phases of these elements, in the same method. Most of those were relaxed by a learned potential and then loosely by DFT, which in a few left the potential's cell as it was.", "A label such as P1 counts that element's sites, in the structure's order.", "The formation energy is relative to bcc K, fcc Al, black P (measured enthalpies usually start from red P or else from white P, which lies higher) and O₂ molecules.", "Our list of phases has no other structure of this formula, so none was compared.", "The gap in r²SCAN is typically 20 to 30% too narrow, by our tests."], "structure": {"cell": {"a": 7.336, "b": 9.673, "c": 8.065, "beta": 106.99}, "sites": [["K", "4e", 0.1785, 0.1807, 0.0561], ["Al", "4e", 0.2369, 0.5998, 0.2607], ["P", "4e", 0.1291, 0.5961, 0.8326], ["P", "4e", 0.4373, 0.6328, 0.6897], ["O", "4e", 0.0169, 0.5034, 0.2766], ["O", "4e", 0.0866, 0.74, 0.7552], ["O", "4e", 0.1482, 0.5915, 0.0216], ["O", "4e", 0.3211, 0.6048, 0.5052], ["O", "4e", 0.3305, 0.5489, 0.8084], ["O", "4e", 0.3635, 0.0725, 0.7639], ["O", "4e", 0.4448, 0.7163, 0.2458]], "relaxed_in": "r²SCAN", "before_relaxation": {"source": "a measured one from the Crystallography Open Database", "space_group": "P2_1/c", "cell": {"a": 7.308, "b": 9.662, "c": 8.025, "beta": 106.69}, "sites": [["K", "4e", 0.1804, 0.1826, 0.0545], ["Al", "4e", 0.2369, 0.5998, 0.2605], ["P", "4e", 0.1296, 0.5956, 0.8323], ["P", "4e", 0.4373, 0.6327, 0.6891], ["O", "4e", 0.0167, 0.5041, 0.2762], ["O", "4e", 0.0865, 0.7397, 0.7553], ["O", "4e", 0.149, 0.5905, 0.0215], ["O", "4e", 0.3216, 0.6053, 0.5046], ["O", "4e", 0.3305, 0.5486, 0.8071], ["O", "4e", 0.3637, 0.0725, 0.7644], ["O", "4e", 0.445, 0.7165, 0.2451]]}}, "values": {"formation_energy_eV_per_atom": -2.718, "energy_above_hull_meV_per_atom": 0, "cohesive_energy_eV_per_atom": 5.55, "band_gap_eV": 6.19, "gap_is_direct": false, "least_direct_gap_eV": 6.26, "density_g_per_cm3": 2.91, "volume_Å3_per_atom": 12.44, "magnetic_order": "none", "dimensions_of_bonding": 3, "is_polar": false, "nearest_neighbours_Å": {"P–O": 1.49, "Al–O": 1.85, "K–O": 2.75}, "neighbours": {"K": "10 O at 2.75 to 3.22 Å [1 more O at 3.63 Å]", "Al": "6 O at 1.85 to 1.93 Å [AlO₆ octahedron, angles 84 to 97°]", "P1 and P2": "4 O at 1.49 to 1.62 Å", "O1 and O2": "1 P at 1.52 Å, 1 Al at 1.89 to 1.90 Å (P–O–Al 134 to 138°) and 2 K at 2.75 to 2.90 Å", "O3 and O4": "1 P at 1.49 to 1.51 Å, 1 Al at 1.85 to 1.89 Å (P–O–Al 163 to 165°) and 1 K at 3.02 to 3.18 Å", "O5": "2 P at 1.61 and 1.62 Å (123° apart) and 1 K at 3.00 Å", "O6": "1 P at 1.52 Å, 1 Al at 1.90 Å (P–O–Al 140°) and 2 K at 3.00 and 3.22 Å", "O7": "1 P at 1.52 Å, 1 Al at 1.93 Å (P–O–Al 128°) and 1 K at 2.78 Å"}, "shortest_distances_of_other_pairs_Å": {"K–P": 3.38, "K–Al": 3.72}, "lowest_mixture_of_other_formulas": [{"formula": "K3Al5(PO4)6", "space_group": "C2/c", "share_of_atoms": 0.432, "formation_energy_eV_per_atom": -2.801, "structure_is_by_analogy": true}, {"formula": "KAl3P6O20", "space_group": "C222_1", "share_of_atoms": 0.341, "formation_energy_eV_per_atom": -2.676, "structure_is_by_analogy": true}, {"formula": "KPO3", "space_group": "P2_1/c", "share_of_atoms": 0.227, "formation_energy_eV_per_atom": -2.45, "structure_is_from": "the Materials Project"}], "energy_above_that_mixture_meV_per_atom": -39}, "measured": ["Measured at an unlisted temperature: a = 7.308 Å, b = 9.662 Å, c = 8.025 Å and β = 106.69° (Ng and Calvo, Canadian Journal of Chemistry 51, 2613, 1973; COD 1542147). The relaxed volume is 0.8% larger. In the measured cell, the relaxed fractional coordinates put every atom within 0.03 Å of its measured place.", "Measured: density 2.923 g/cm³ (monoclinic, experimental density).", "Measured: density 2.927 g/cm³ (monoclinic, calculated from X-ray cell).", "Measured: volume 12.34 Å³/atom (diffraction)."], "notes_on_the_results": {"notes": ["Through its 6 O, Al shares corners with 6 P. Through its 4 O, each P shares corners with 3 Al and 1 P (P–O–P 123°). That count leaves out K.", "The relaxed crystal is itself among the listed phases, one from the Materials Project, and the Materials Project or the COD lists a sample in its space group.", "No moments survive from a start with parallel spins.", "The band gap is indirect, from the zone-boundary point k = (0.5, 0, 0) to Γ. The least direct gap lies at Γ. Here k is in the reciprocal axes of the conventional cell."]}, "run_times": {"relaxation_and_ground_state": ["The learned potential PET-MAD, first guess at the structure, which DFT may not use (44 atoms): 23 s on 4 vCPUs (AMD EPYC).", "r²SCAN single point, 2 runs (44 atoms): 14 s (20 k-points, spin-polarised) and 19 s (72 k-points) on 16 vCPUs (AMD EPYC).", "r²SCAN relaxation (44 atoms, 20 k-points, 6 steps): 18 s on 16 vCPUs (AMD EPYC).", "r²SCAN single point with band energies, 2 runs (44 atoms, 20 k-points): 13 s (bands at 19 k-points) and 30 s (bands at 69 k-points) on 16 vCPUs (AMD EPYC).", "Together these used 27 vCPU-minutes."]}}